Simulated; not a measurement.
{"formula": "MgNiCl4", "space_group": "Imma", "property": "refractive index and optical absorption", "method": {"name": "r²SCAN+U by independent particles, moved to HSE06's gap, without excitons, local fields, phonons or spin–orbit coupling", "program": "dft", "known_error": "We have no test on magnets, and in our tests on 54 other crystals with direct gaps over 1.2 eV, it missed the refractive index measured below the gap by 3% on average."}, "notes": ["In a magnet one shift for all transitions is crude, and those within an ion's own shell, which colour many such crystals, are missing.", "The onsets share the error of HSE06's gap. In our tests on 44 magnetic insulators of 3d metals, HSE06 missed the measured gap, mostly an edge of absorption, by 0.7 eV on average, and was usually too wide.", "The remaining notes are on the crystal's structure and ground state.", "In our tests on five chlorides and bromides, the gap in r²SCAN with a U was up to 1.5 eV too narrow.", "r²SCAN+U can choose the wrong magnetic order, or give one to a crystal that really has none."], "values": {"refractive_index_at_long_wavelengths": 1.78, "electronic_permittivity": 3.18, "refractive_index_at_589_nm": 1.81, "refractive_index_at_589_nm_by_polarisation": {"along a": 1.83, "along b": 1.8, "along c": 1.81}, "birefringence_at_long_wavelengths": 0.022, "birefringence_at_589_nm": 0.025, "abbe_number": 38, "onset_of_direct_absorption_at_1_per_μm_eV": 4.57, "onset_above_band_gap_eV": 0.16, "onset_of_direct_absorption_at_10_per_μm_eV": 5.01, "direct_absorption_at_589_nm_per_μm": 0, "efficiency_of_an_ideal_solar_cell_0.5_μm_thick_by_direct_absorption_percent": 0.0}, "structure": {"cell": {"a": 7.053, "b": 7.267, "c": 10.096}, "sites": [["Mg", "4a", 0, 0, 0], ["Ni", "4c", 0.25, 0.25, 0.25], ["Cl", "8h", 0, 0.0208, 0.247], ["Cl", "8i", 0.2428, 0.25, 0.0095]], "relaxed_in": "r²SCAN+U (U = 2.4 eV on Ni)", "starting_structure": "a calculated one from the Alexandria database"}, "ground_state": {"method": "r²SCAN+U", "program": "dft", "energy_above_hull_meV_per_atom": 8, "magnetic_order": "antiferromagnetic"}, "notes_on_the_results": {"notes": ["Every transition is moved up by 1.06 eV, which makes the least direct gap 4.52 eV, as in HSE06. The band gap in HSE06 is 4.41 eV, and without phonons nothing is absorbed between the two.", "The transition across r²SCAN+U's least direct gap is forbidden or nearly so: its Kane energy 2|p|²/m is under 0.01 eV. The first transition at that point whose mean Kane energy is 1 eV or more lies 1.81 eV higher.", "The polarisations' onsets lie close together: their spread, from where one reaches 1 per μm to where all do, is 0.06 eV.", "Up to 12 eV, the mean ε₂, smoothed by 0.1 eV, has peaks of 1.5 at 5.2 eV, 1.4 at 6.0 eV, 0.98 at 7.8 eV and 5.5 at 10.0 eV."]}, "run_times": {"this_property": ["HSE06 single point with band energies (24 atoms, 18 k-points, bands at 9 k-points, spin-polarised): 44 s on 16 vCPUs (AMD EPYC).", "r²SCAN+U single point with independent-particle optics (24 atoms, 72 k-points, 230 bands, k·p interpolation between the k-points, spin-polarised): 1.8 min on 16 vCPUs (AMD EPYC).", "r²SCAN+U single point with independent-particle optics (24 atoms, 72 k-points, 1 k-point for the optics, 65 empty bands, spin-polarised): 50 s on 16 vCPUs (AMD EPYC).", "Together these used 54 vCPU-minutes."]}}